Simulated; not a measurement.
{"formula": "Ba6PtN", "space_group": "P-31m", "property": "orbital make-up of the electronic states", "method": {"name": "r²SCAN+rVV10, with Löwdin's projections of the states", "program": "our DFT code", "known_error": "In our tests on 61 crystals, our DFT code and VASP agreed within 0.05 eV on a centre and 1 point on a share nine times in ten, but another choice of orbitals often changes a share by 10 to 60% of itself, and typically moves a centre by 0.1 eV, or by 0.3 for an early metal's d and 0.7 for a metal's p."}, "notes": ["Our DFT code projects the states on free atoms' orbitals, made orthogonal by Löwdin's method, and our own script averages over energy, so counts and shares are approximate.", "A shell's centre is the mean energy of the middle 80% of its filled states, over all its element's atoms, and its marks are the means around their 10% and 90% points. Its count includes its share of the bonds, so a formally empty shell has one too.", "What a shell has below the lowest energy that is counted, as in the 2s bands of N, O and F, is left out, so its count can be short.", "Energies are from the Fermi level, and states are counted down to −12 eV, or −17 for Ba 5p. A shell may have gaps between its marks, so its centre is a mean and needn't be a level. Weight in a distant band can pull a mark far out, and the centre too.", "Densities of states are of both spins, and are converged to about 5%, except beside narrow peaks and in dips. Those at the Fermi level are averaged over about 0.1 eV, so beside a steep edge they take in its tail.", "The rest of the states lies in shells that aren't named, such as most elements' outer s, or in no orbital, as between the atoms. Most metals' empty p shells aren't projected on, so their neighbours' counts and shares take in part of that weight.", "The empty d shell of Ba is projected on for the shares, and not for the counts.", "The d shell of Ba is wide enough to take in part of the neighbours' states, so its weight at the Fermi level can be too high.", "These states are calculated without spin–orbit coupling, which would split Ba 5p and Pt 5d."], "caution": "The crystal's structure or ground state is in some doubt; see the notes after the results.", "structure": {"cell": {"a": 7.806, "c": 7.465}, "sites": [["Ba", "6k", 0.2856, 0, 0.278], ["Pt", "1a", 0, 0, 0], ["N", "1b", 0, 0, 0.5]], "relaxed_in": "r²SCAN+rVV10", "starting_structure": "a calculated one from the Alexandria database"}, "values": {"filled_shells": {"Ba 5p": {"electrons_per_atom": 6.0, "centre_eV": -14.28, "lower_mark_eV": -14.7, "upper_mark_eV": -13.9}, "Pt 5d": {"electrons_per_atom": 9.5, "centre_eV": -3.21, "lower_mark_eV": -3.5, "upper_mark_eV": -3.0}, "N 2p": {"electrons_per_atom": 4.8, "centre_eV": -2.02, "lower_mark_eV": -2.2, "upper_mark_eV": -1.4}}, "states_at_the_fermi_level_per_eV_per_atom": 0.59, "mean_states_per_eV_per_atom_in_ranges_from_the_fermi_level": {"−1.5 to 0 eV": 0.58, "−0.3 to 0 eV": 0.72, "0 to 0.3 eV": 0.83, "0 to 1.5 eV": 1.22}, "shares_at_the_fermi_level_percent": {"Ba 5d": 65, "N 2p": 5, "Pt 5d": 1, "the rest": 29}, "states_at_the_fermi_level_per_eV_per_atom_of_its_element": {"Ba 5d": 0.51, "Pt 5d": 0.047, "N 2p": 0.24}}, "ground_state": {"method": "r²SCAN+rVV10", "program": "our DFT code", "energy_above_hull_meV_per_atom": 76, "magnetic_order": "ferromagnetic", "kind_of_order_is_decided_in_this_method": false}, "notes_on_the_results": {"notes": ["Within 1.5 eV of the Fermi level the density of states, per eV and atom and averaged over about 0.1 eV, is highest (1.60) at +1.30 eV. Within 1.5 eV of the Fermi level it is lowest (0.079) at the lower end of that range.", "The remaining notes are on the crystal's structure and ground state.", "The magnetic order is undecided, since a rougher run with opposed spins, which are slight within the atomic spheres, ended near or below parallel spins and wasn't followed up. DFT often gives a metal weak moments that the real one lacks, so this one's may not be real."]}, "run_times": {"this_property": ["Our DFT code, r²SCAN+rVV10 single point with density of states, 4 runs (8 atoms, 180 k-points, 900-point k-mesh for the density of states, spin-polarised): 93 s to 4.5 min each on 16 vCPUs (Intel Xeon), summing to 12 min.", "Of these, the runs added for the analysis of the shells (methods run: r²SCAN+rVV10) used 88 vCPU-minutes.", "Of these, the runs added for the analysis of the Fermi level (methods run: r²SCAN+rVV10) used 96 vCPU-minutes.", "A calculation may also rest on runs that weren't added for it."]}}